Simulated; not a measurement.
{"material": "amorphous Mg₀.₇Al₀.₃O₁.₁₅ on monolayer MoS₂", "family": "amorphous insulators on monolayer channels", "design": {"channel": "MoS2", "host": "Mg", "guest": "Al", "share": 0.3, "nitrogen": 0}, "what": "one cell of amorphous Mg₀.₇Al₀.₃O₁.₁₅", "formula": "Al18Mg42O69", "method": "Quenched from the melt with the learned potential PET-MAD, which also gave the vibrations, and relaxed with its cell in r²SCAN (our DFT code). The gap with vibrations is from one snapshot, so its difference from the gap at rest is noisy. A gap is at Γ. It passes over one filled level for every 20 anions, and up to as many empty ones that are spread over fewer than ten atoms. The optical permittivity is from r²SCAN in VASP.", "check_against_measurements": {"summary": "This method failed its check, against 20 barriers for holes by photoemission on MoS₂ and WS₂ of one or more layers. A change of insulator was 1.31 eV off (root mean square), where 0.5 was allowed and predicting no change gives 1.28. The values were 1.0 eV off, and the worst, one each of TiO₂ and ZnO, 2.5 eV. Three changes of channel on silica were 0.95 eV off, against 0.57. Six conduction edges by internal photoemission were from 0.4 eV too low to 1.4 eV too high. These figures are from before hydrogen was tethered to the anions in the melt. The channel's gap, which the barrier for electrons subtracts, is unchecked, as are the density, the permittivity and the bonds.", "properties": {}}, "caveats": ["By our own rule, a cell is partly crystallised if its cations' strongest Bragg peak is over half a perfect crystal's. Glassy ones have 0.15 to 0.4 of it, and some lie between.", "The hybrid's gaps of these glasses can miss those of real films by about 2 eV either way. Silica's is 9.9 eV against a measured 8.9 (Afanas'ev and Stesmans, 2000)."], "quench_ps": 14.4, "partly_crystallised": false, "density_g_cm3": 2.886, "optical_permittivity_zz": 2.784, "gap_ev": {"r2scan": 3.507, "hse06": 4.513, "dielectric_dependent_pbe0": 6.29, "dielectric_dependent_pbe0_with_vibrations": 5.959}, "cations": {"Al": {"anions_around": 4.111, "median_bond_angstrom": 1.774}, "Mg": {"anions_around": 4.476, "median_bond_angstrom": 2.014}}, "largest_force_left_ev_angstrom": 0.039, "structure_from_learned_potential": {"lattice_angstrom": [[11.502, 0.0, 0.0], [0.0, 11.502, 0.0], [0.0, 0.0, 11.502]], "sites_fractional": [["O", 0.9063, 0.1305, 0.6629], ["O", 0.4209, 0.5751, 0.0681], ["Al", 0.8675, 0.7325, 0.8068], ["O", 0.955, 0.6991, 0.2544], ["O", 0.6778, 0.1963, 0.8288], ["Mg", 0.6283, 0.8385, 0.7589], ["O", 0.1819, 0.6794, 0.3912], ["Mg", 0.3423, 0.6143, 0.6627], ["O", 0.8378, 0.4564, 0.3267], ["Al", 0.1569, 0.9477, 0.4287], ["O", 0.6461, 0.5638, 0.0668], ["Mg", 0.4956, 0.1759, 0.939], ["O", 0.3877, 0.1572, 0.5693], ["Al", 0.528, 0.6456, 0.1706], ["O", 0.7397, 0.2726, 0.5778], ["Al", 0.7173, 0.067, 0.9018], ["O", 0.1314, 0.2353, 0.6933], ["Mg", 0.0884, 0.7133, 0.5288], ["Mg", 0.9588, 0.9274, 0.9266], ["O", 0.1459, 0.6689, 0.1243], ["Al", 0.3933, 0.049, 0.6749], ["Al", 0.1336, 0.3423, 0.903], ["Al", 0.4133, 0.8712, 0.299], ["Al", 0.1175, 0.6332, 0.808], ["O", 0.0575, 0.9264, 0.3132], ["O", 0.8503, 0.0642, 0.977], ["Mg", 0.5294, 0.4414, 0.052], ["O", 0.0467, 0.8808, 0.0663], ["O", 0.4153, 0.093, 0.8193], ["Mg", 0.9068, 0.8511, 0.3323], ["Al", 0.3347, 0.0214, 0.0887], ["O", 0.2043, 0.3599, 0.4809], ["O", 0.4669, 0.5939, 0.78], ["O", 0.5398, 0.8769, 0.3888], ["O", 0.6151, 0.7721, 0.1283], ["O", 0.3115, 0.441, 0.6701], ["Mg", 0.701, 0.7041, 0.9862], ["O", 0.7028, 0.536, 0.571], ["Mg", 0.5987, 0.65, 0.4653], ["Al", 0.8061, 0.7906, 0.5397], ["Mg", 0.7487, 0.0455, 0.3844], ["Mg", 0.8099, 0.2986, 0.2719], ["O", 0.6186, 0.0707, 0.5148], ["Mg", 0.0564, 0.1709, 0.312], ["Mg", 0.9037, 0.2639, 0.5557], ["Mg", 0.1792, 0.7958, 0.9944], ["Mg", 0.8798, 0.5496, 0.6121], ["O", 0.5711, 0.5829, 0.3059], ["O", 0.936, 0.2495, 0.3906], ["O", 0.2724, 0.9643, 0.7202], ["O", 0.4538, 0.1603, 0.3349], ["O", 0.5883, 0.4009, 0.7112], ["O", 0.7113, 0.9829, 0.7777], ["Mg", 0.9403, 0.2023, 0.0258], ["Al", 0.2166, 0.3917, 0.3317], ["Mg", 0.3488, 0.6303, 0.3692], ["O", 0.8436, 0.9335, 0.4811], ["O", 0.5749, 0.3419, 0.175], ["O", 0.165, 0.4046, 0.0453], ["O", 0.7155, 0.1565, 0.2601], ["Mg", 0.5218, 0.4205, 0.3106], ["O", 0.7141, 0.6931, 0.8089], ["Mg", 0.0146, 0.4427, 0.1323], ["O", 0.8781, 0.8237, 0.683], ["Mg", 0.4249, 0.6687, 0.9205], ["Mg", 0.6272, 0.576, 0.7282], ["Mg", 0.2947, 0.11, 0.3194], ["O", 0.9815, 0.1055, 0.1667], ["Mg", 0.7237, 0.1253, 0.6698], ["Mg", 0.9428, 0.9682, 0.6156], ["O", 0.2868, 0.9386, 0.9683], ["Al", 0.0738, 0.9825, 0.1718], ["O", 0.5129, 0.3467, 0.914], ["O", 0.3515, 0.4599, 0.3309], ["O", 0.0945, 0.4831, 0.2854], ["O", 0.2124, 0.0494, 0.1723], ["O", 0.7425, 0.7379, 0.3982], ["O", 0.487, 0.9294, 0.6588], ["O", 0.7846, 0.9323, 0.2505], ["Mg", 0.2492, 0.5577, 0.0505], ["O", 0.112, 0.4707, 0.8188], ["Mg", 0.8399, 0.6152, 0.3505], ["Mg", 0.7814, 0.4613, 0.062], ["Mg", 0.3735, 0.4309, 0.5117], ["Mg", 0.8015, 0.058, 0.1466], ["O", 0.9886, 0.2791, 0.8783], ["O", 0.4074, 0.7294, 0.2473], ["O", 0.5315, 0.3424, 0.4768], ["O", 0.9213, 0.676, 0.5061], ["Al", 0.0152, 0.1669, 0.766], ["Mg", 0.9267, 0.4671, 0.871], ["O", 0.398, 0.1618, 0.0792], ["Al", 0.6519, 0.3427, 0.8389], ["O", 0.4316, 0.6035, 0.5173], ["O", 0.8831, 0.3302, 0.1173], ["Al", 0.6492, 0.3894, 0.5705], ["O", 0.1598, 0.102, 0.4345], ["O", 0.9424, 0.6029, 0.7666], ["O", 0.0914, 0.888, 0.5547], ["Al", 0.1006, 0.6461, 0.2685], ["Mg", 0.1406, 0.8626, 0.7191], ["O", 0.3009, 0.9331, 0.379], ["Al", 0.5716, 0.9177, 0.5326], ["O", 0.6541, 0.7978, 0.5886], ["O", 0.5156, 0.8184, 0.9046], ["Mg", 0.2182, 0.204, 0.5526], ["O", 0.9303, 0.5484, 0.0282], ["Mg", 0.6646, 0.8229, 0.2795], ["Mg", 0.4324, 0.424, 0.7812], ["Mg", 0.3983, 0.9163, 0.8386], ["Mg", 0.2253, 0.0703, 0.8522], ["Mg", 0.1406, 0.407, 0.6477], ["Mg", 0.9649, 0.7134, 0.0753], ["O", 0.7617, 0.4287, 0.8887], ["Mg", 0.9813, 0.4156, 0.4045], ["O", 0.8543, 0.7859, 0.9547], ["O", 0.4408, 0.951, 0.1703], ["Mg", 0.5525, 0.9046, 0.0509], ["Al", 0.5085, 0.1814, 0.4719], ["O", 0.6151, 0.0601, 0.0174], ["O", 0.0657, 0.7781, 0.853], ["O", 0.1999, 0.2611, 0.2576], ["Mg", 0.2472, 0.2483, 0.0946], ["O", 0.9781, 0.4191, 0.5761], ["O", 0.179, 0.6776, 0.6708], ["O", 0.2499, 0.657, 0.9062], ["O", 0.2081, 0.2146, 0.9325], ["O", 0.0555, 0.0255, 0.8143], ["Mg", 0.5505, 0.1754, 0.1938]]}, "structure_after_r2scan": {"lattice_angstrom": [[11.366, -0.204, -0.16], [-0.204, 11.449, 0.115], [-0.16, 0.115, 11.548]], "sites_fractional": [["O", 0.9006, 0.1259, 0.6736], ["O", 0.4369, 0.5794, 0.0752], ["Al", 0.8712, 0.7304, 0.8072], ["O", 0.9346, 0.6705, 0.2375], ["O", 0.6768, 0.1949, 0.8375], ["Mg", 0.6301, 0.8302, 0.7576], ["O", 0.1652, 0.6673, 0.3969], ["Mg", 0.3474, 0.6153, 0.6642], ["O", 0.7919, 0.4448, 0.3342], ["Al", 0.1498, 0.9487, 0.43], ["O", 0.693, 0.5639, 0.083], ["Mg", 0.5069, 0.177, 0.9429], ["O", 0.3772, 0.1563, 0.5721], ["Al", 0.507, 0.6615, 0.1919], ["O", 0.7471, 0.2826, 0.5945], ["Al", 0.7172, 0.0603, 0.8984], ["O", 0.1127, 0.2397, 0.6797], ["Mg", 0.0907, 0.7195, 0.5349], ["Mg", 0.9629, 0.929, 0.9299], ["O", 0.146, 0.6593, 0.135], ["Al", 0.3995, 0.0462, 0.6759], ["Al", 0.1437, 0.3481, 0.8998], ["Al", 0.4091, 0.8798, 0.3119], ["Al", 0.1204, 0.6347, 0.8091], ["O", 0.0542, 0.9051, 0.3155], ["O", 0.8541, 0.0616, 0.9724], ["Mg", 0.5565, 0.4515, 0.0634], ["O", 0.0534, 0.8776, 0.0683], ["O", 0.4307, 0.0928, 0.8189], ["Mg", 0.9024, 0.8113, 0.3351], ["Al", 0.3367, 0.0214, 0.0969], ["O", 0.2103, 0.3544, 0.4784], ["O", 0.472, 0.5897, 0.7855], ["O", 0.5393, 0.8861, 0.3965], ["O", 0.6098, 0.7723, 0.1428], ["O", 0.3105, 0.4424, 0.6701], ["Mg", 0.6998, 0.7124, 0.991], ["O", 0.7005, 0.5408, 0.5765], ["Mg", 0.5994, 0.6531, 0.4699], ["Al", 0.8047, 0.7971, 0.5385], ["Mg", 0.8173, 0.0685, 0.3633], ["Mg", 0.758, 0.3107, 0.2389], ["O", 0.6012, 0.0806, 0.5391], ["Mg", 0.0509, 0.1833, 0.3065], ["Mg", 0.9107, 0.2627, 0.5641], ["Mg", 0.1839, 0.7973, 0.9976], ["Mg", 0.8805, 0.5601, 0.5909], ["O", 0.5733, 0.5801, 0.3042], ["O", 0.9207, 0.2281, 0.3961], ["O", 0.2744, 0.9677, 0.7284], ["O", 0.4476, 0.1677, 0.3403], ["O", 0.5787, 0.3942, 0.7078], ["O", 0.7036, 0.9816, 0.7751], ["Mg", 0.9384, 0.2022, 0.0316], ["Al", 0.2106, 0.3912, 0.3312], ["Mg", 0.3305, 0.6323, 0.3792], ["O", 0.8361, 0.943, 0.4824], ["O", 0.5832, 0.339, 0.1865], ["O", 0.1774, 0.4053, 0.0424], ["O", 0.7124, 0.1439, 0.2465], ["Mg", 0.5157, 0.4164, 0.315], ["O", 0.7147, 0.6906, 0.8148], ["Mg", 0.0275, 0.4435, 0.1178], ["O", 0.8751, 0.8297, 0.6883], ["Mg", 0.4278, 0.665, 0.9202], ["Mg", 0.6349, 0.5667, 0.7357], ["Mg", 0.2865, 0.1151, 0.3214], ["O", 0.9825, 0.103, 0.1698], ["Mg", 0.7197, 0.1271, 0.6715], ["Mg", 0.9405, 0.9718, 0.6161], ["O", 0.3021, 0.9375, 0.9745], ["Al", 0.0683, 0.9759, 0.1791], ["O", 0.5277, 0.354, 0.9236], ["O", 0.3456, 0.4678, 0.3249], ["O", 0.0789, 0.4689, 0.2846], ["O", 0.2125, 0.0456, 0.1739], ["O", 0.7397, 0.7332, 0.3888], ["O", 0.4812, 0.9169, 0.6628], ["O", 0.8083, 0.928, 0.2459], ["Mg", 0.2571, 0.5615, 0.0621], ["O", 0.1167, 0.4711, 0.8089], ["Mg", 0.7551, 0.5956, 0.2724], ["Mg", 0.8086, 0.4674, 0.0262], ["Mg", 0.3747, 0.43, 0.5161], ["Mg", 0.784, 0.0446, 0.1316], ["O", 0.998, 0.2763, 0.8839], ["O", 0.395, 0.7358, 0.2617], ["O", 0.5292, 0.3442, 0.4795], ["O", 0.9242, 0.7026, 0.5048], ["Al", 0.0153, 0.1646, 0.7727], ["Mg", 0.9388, 0.4625, 0.8428], ["O", 0.4052, 0.1616, 0.0807], ["Al", 0.6534, 0.3407, 0.8323], ["O", 0.4298, 0.6051, 0.517], ["O", 0.882, 0.3364, 0.1131], ["Al", 0.6514, 0.3915, 0.5725], ["O", 0.1492, 0.1029, 0.4269], ["O", 0.9467, 0.6078, 0.752], ["O", 0.0924, 0.8952, 0.5609], ["Al", 0.0826, 0.633, 0.2722], ["Mg", 0.14, 0.8659, 0.724], ["O", 0.2965, 0.9371, 0.3872], ["Al", 0.5731, 0.9237, 0.5405], ["O", 0.6531, 0.7973, 0.5861], ["O", 0.5224, 0.8128, 0.9109], ["Mg", 0.2094, 0.1987, 0.553], ["O", 0.9593, 0.5446, 0.9976], ["Mg", 0.6668, 0.8489, 0.2906], ["Mg", 0.4299, 0.4188, 0.7864], ["Mg", 0.407, 0.9147, 0.8397], ["Mg", 0.2399, 0.0751, 0.8558], ["Mg", 0.1392, 0.41, 0.6355], ["Mg", 0.9705, 0.707, 0.0676], ["O", 0.7687, 0.4357, 0.8627], ["Mg", 0.9443, 0.4102, 0.3895], ["O", 0.8582, 0.7847, 0.9548], ["O", 0.4459, 0.9561, 0.1821], ["Mg", 0.5426, 0.8998, 0.0566], ["Al", 0.5003, 0.1839, 0.4801], ["O", 0.6236, 0.047, 0.0193], ["O", 0.0692, 0.7761, 0.8568], ["O", 0.2005, 0.2639, 0.2504], ["Mg", 0.2597, 0.2541, 0.0902], ["O", 0.9771, 0.4283, 0.5585], ["O", 0.1878, 0.6853, 0.6767], ["O", 0.2536, 0.6575, 0.9162], ["O", 0.2344, 0.2307, 0.9185], ["O", 0.0658, 0.0294, 0.8253], ["Mg", 0.544, 0.1674, 0.2039]]}, "run_times": ["r²SCAN and HSE06 on the channel in our DFT code, 2 runs (3 to 12 atoms): 8 to 30 s each on 16 vCPUs (AMD EPYC, Intel Xeon).", "melt, quench and vibrations of the glass with PET-MAD, 6 runs (129 atoms): 3,215 to 3,412 s each on 4 vCPUs (AMD EPYC).", "r²SCAN relaxation of the glass in our DFT code, 6 runs (129 atoms): 93 to 545 s each on 16 vCPUs (AMD EPYC, Intel Xeon).", "levels of the glass in our DFT code, once with HSE06 and twice with dielectric-dependent PBE0, 6 runs (129 atoms): 276 to 616 s each on 16 vCPUs (AMD EPYC, Intel Xeon).", "melt and quench of the film with PET-MAD, 16 runs (154 atoms): 995 to 3,412 s each on 4 vCPUs (AMD EPYC, Intel Xeon).", "relaxation of the sheet on the film with PET-MAD and D3, 16 runs (190 atoms): 307 to 845 s each on 4 vCPUs (AMD EPYC, Intel Xeon).", "r²SCAN+rVV10 relaxation of the stack in our DFT code, 16 runs (190 atoms): 71 to 178 s each on 16 vCPUs (AMD EPYC, Intel Xeon)."]}